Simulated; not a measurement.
{"formula": "Ag2AlBO4", "space_group": "I-4", "property": "surface energy and band edges", "of": {"face": "(1 0 0)", "termination": "O, with O at 0.78 Å beneath it as cut"}, "method": {"name": "r²SCAN on a slab, with HSE06 for the band edges that are marked so", "program": "dft", "known_error": "In our tests on ten faces, ionisation energies were on average 0.4 eV off in HSE06 and 0.8 in r²SCAN, and up to 1.1 and 1.7 too low (MgO), and seven faces' affinities 0.3 and 0.4 eV off on average, and up to 0.9 and 1.2; the surface energy is untested."}, "notes": ["The cut isn't flat, but goes round some atoms.", "The cut breaks 16.7 Ag–O (2.38 to 2.45 Å) and 5.6 B–O (1.48 Å) bonds per nm², besides 5.6 Ag–Ag (3.05 Å) contacts, for the two new faces together.", "The slab is bare and stoichiometric. A learned potential (PET-OMat) chose its cut and starting positions, from which r²SCAN relaxed it, with its middle held. A reconstruction may have been missed.", "The remaining notes are on the crystal's structure and ground state.", "r²SCAN puts Cu's and Ag's filled d levels too high, so such a compound's gap is typically 0.8 to 1.5 eV too narrow, and can close."], "caution": "Some of these results are doubtful; see the notes after them.", "structure": {"cell": {"a": 4.837, "c": 7.427}, "sites": [["Ag", "2a", 0, 0, 0], ["Ag", "2c", 0, 0.5, 0.25], ["Al", "2b", 0, 0, 0.5], ["B", "2d", 0, 0.5, 0.75], ["O", "8g", 0.1141, 0.2762, 0.6354]], "relaxed_in": "r²SCAN", "starting_structure": "a calculated one from the Alexandria database", "slab": {"atoms": 64, "thickness_A": 19.3, "surface_cell": {"a": 4.84, "b": 7.43, "gamma": 90.0}}}, "values": {"surface_energy_J_per_m2": 0.72, "ionisation_energy_eV": 5.84, "electron_affinity_eV": 4.51, "ionisation_energy_hse06_eV": 6.62, "electron_affinity_hse06_eV": 4.14, "gap_at_face_eV": 1.33, "tensile_surface_stress_averaged_over_directions_N_per_m": 1.9, "outer_atoms_move_out_from_slab_middle_A": {"O": -0.22}}, "ground_state": {"method": "r²SCAN", "program": "dft", "energy_above_hull_meV_per_atom": 71, "magnetic_order": "none"}, "notes_on_the_results": {"notes": ["Relaxing moves Ag atoms by up to 1.2 Å, so the values are of a face that has rearranged, and may no longer end as it was cut."]}, "run_times": {"this_property": ["The learned potential PET-OMat, first guess at the structure, which DFT may not use (8 atoms): 8 s on 4 vCPUs (Intel Xeon).", "The learned potential PET-OMat, screening and relaxations of candidate slabs, 4 runs (at most 128 atoms): from 3.0 min (1 face) to 11 min (14 faces) on 16 vCPUs (AMD EPYC), summing to 21 min.", "r²SCAN single point, 12 runs: from 22 s (48 atoms, 8 k-points, cell with vacuum) to 6.3 min (88 atoms, 55 k-points, cell with vacuum) on 16 vCPUs, summing to 18 min.", "r²SCAN single point, 3 runs: from 12 s (8 atoms, 120 k-points) to 40 s (40 atoms, 6 k-points, cell with vacuum) on 4 vCPUs (Intel Xeon), summing to 78 s.", "r²SCAN relaxation in a fixed cell, 3 runs (cell with vacuum): from 1.8 min (40 atoms, 12 k-points, 6 steps) to 3.0 min (48 atoms, 8 k-points, 6 steps) on 4 vCPUs (Intel Xeon), summing to 7.3 min.", "r²SCAN single point, 6 runs: from 7 s (8 atoms, 150 k-points) to 4.0 min (48 atoms, 24 k-points, cell with vacuum) on 4 vCPUs (Intel Xeon), summing to 6.7 min.", "r²SCAN relaxation in a fixed cell, 3 runs (cell with vacuum): from 58 s (64 atoms, 12 k-points, 6 steps) to 3.3 min (80 atoms, 15 k-points, 7 steps) on 16 vCPUs (Intel Xeon), summing to 6.3 min.", "r²SCAN single point with band energies, 3 runs (cell with vacuum): from 76 s (64 atoms, 15 k-points, bands at 22 k-points) to 3.1 min (80 atoms, 24 k-points, bands at 29 k-points) on 16 vCPUs (Intel Xeon), summing to 5.9 min.", "r²SCAN single point with band energies, 2 runs (8 atoms, bands at 1 k-point): 7 s (75 k-points) and 10 s (6×6×6 k-mesh) on 4 vCPUs (Intel Xeon).", "HSE06 single point with band energies (8 atoms, 6×6×6 k-mesh, bands at 1 k-point): 17 s on 16 vCPUs (AMD EPYC).", "HSE06 single point, 3 runs (cell with vacuum): from 62 s (40 atoms, 6 k-points) to 3.4 min (48 atoms, 8 k-points) on 16 vCPUs (Intel Xeon), summing to 7.4 min.", "Together these used 17 vCPU-hours.", "These runs were for 4 cuts of its faces together."]}}